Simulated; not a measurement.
{"formula": "ScPtIn4", "space_group": "Cmcm", "property": "plasma frequency and Fermi velocity", "method": {"name": "r²SCAN", "program": "The DFT code and BoltzTraP2 26.3.1", "known_error": "In our tests on 28 metals, its plasma frequencies missed the measured ones by 13% in the median and were mostly too high, most of all in the magnets Fe and FeSn, at 1.7 and 2.6 times the measured."}, "notes": ["BoltzTraP2 interpolated the bands from 987 irreducible k-points. The sums over the Fermi surface are at 300 K, without spin–orbit coupling. The plasma frequency is Drude's, unscreened. All electrons are taken to have one mean free path λ, which isn't calculated. Correlations that make electrons heavier are left out."], "structure": {"cell": {"a": 4.262, "b": 15.849, "c": 7.924}, "sites": [["Sc", "4c", 0, 0.365, 0.25], ["Pt", "4c", 0, 0.7361, 0.25], ["In", "4a", 0, 0, 0], ["In", "4c", 0, 0.5594, 0.25], ["In", "8f", 0, 0.1805, 0.0501]], "relaxed_in": "r²SCAN", "starting_structure": "a calculated one from the Alexandria database"}, "values": {"plasma_frequency_eV": 3.87, "rms_fermi_velocity_1e5_m_per_s": 6.99, "resistivity_times_mean_free_path_1e-16_ohm_m2": 23.8, "lowest_plasma_frequency_eV": 2.9, "highest_plasma_frequency_eV": 4.66, "resistivity_times_mean_free_path_along_best_axis_1e-16_ohm_m2": 16.7, "resistivity_times_mean_free_path_along_worst_axis_1e-16_ohm_m2": 41.2}, "ground_state": {"method": "r²SCAN", "program": "dft", "energy_above_hull_meV_per_atom": 78, "magnetic_order": "none"}, "notes_on_the_results": {"notes": ["The plasma frequency is 4.66 eV along a, 3.86 along c and 2.90 along b, with a root mean square of 3.87. On their own k-mesh, these sums have 0.26 states per eV and atom at the Fermi level.", "The resistivity times λ is 16.7 × 10⁻¹⁶ Ω m² along a, 23.8 along c and 41.2 along b, with a harmonic mean of 23.8."]}, "run_times": {"this_property": ["r²SCAN single point with band energies, 7 runs (12 atoms, 160 k-points): from 19 s (bands at 64 k-points) to 58 s (bands at 171 k-points) on 16 vCPUs (Intel Xeon), summing to 3.9 min.", "BoltzTraP2, band interpolation and Boltzmann transport, 4 runs (12 atoms, 7 bands): from 5 s (64 irreducible k-points) to 9 s (171 irreducible k-points) on 4 vCPUs (AMD EPYC), summing to 29 s.", "Together these used 64 vCPU-minutes."]}}